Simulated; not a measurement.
{"formula": "Ti5Mo4Zn", "space_group": "P4/mmm", "property": "Bader charges", "method": {"name": "r²SCAN, with Bader's analysis of the density", "program": "our DFT code", "known_error": "In our tests on over 100 crystals, our DFT code's and VASP's mean charges of an element differed by 0.01 e in the median, and by about 0.3 e at most, in perchlorates, where our DFT code's match a calculation with all the electrons."}, "notes": ["Sites are numbered by element in the order of the structure's list, and are given only where an element's atoms differ by 0.05 e or more.", "A Bader charge is not an oxidation state: in a salt it's usually smaller, and in an alloy it also counts how the atoms share the space.", "Our own script averages the atoms' charges, and gives any maximum of the density on a bond between two like atoms of a non-metal or metalloid to those atoms.", "Electrons between the atoms, as in an electride, count as an atom's unless the density has a maximum there."], "structure": {"cell": {"a": 3.189, "c": 15.452}, "sites": [["Ti", "1a", 0, 0, 0], ["Ti", "2g", 0, 0, 0.2025], ["Ti", "2g", 0, 0, 0.3952], ["Mo", "2h", 0.5, 0.5, 0.0992], ["Mo", "2h", 0.5, 0.5, 0.3035], ["Zn", "1d", 0.5, 0.5, 0.5]], "relaxed_in": "r²SCAN", "starting_structure": "a calculated one from the Alexandria database"}, "values": {"mean_charges_e": {"Ti": 1.09, "Mo": -1.13, "Zn": -0.96}, "charges_of_unlike_sites_e": {"Mo1": -1.08, "Mo2": -1.18}, "mean_basin_volumes_Å3": {"Ti": 10.8, "Mo": 21.1, "Zn": 18.9}}, "ground_state": {"method": "r²SCAN", "program": "our DFT code", "energy_above_hull_meV_per_atom": 74, "magnetic_order": "none"}, "run_times": {"this_property": ["Our DFT code, r²SCAN single point with Bader charges (10 atoms, 576 k-points): 33 s on 4 vCPUs (AMD EPYC)."]}}